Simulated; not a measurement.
{"formula": "BaZnF6", "space_group": "R-3m", "property": "lattice thermal conductivity", "of": {"temperature_K": 300}, "method": {"name": "harmonic phonons by finite displacements in r²SCAN", "program": "Our DFT code for the forces and phonopy 4.13 for the interpolation, with our own scripts for the force constants and sums", "known_error": "In our tests of r²SCAN, 11 of 136 crystals with a measured structure had an imaginary mode, and in 7 crystals whose lowest mode was at 20i to 73i cm⁻¹, VASP's lay within 9 cm⁻¹ of it."}, "notes": ["The modes are counted in a larger cell than the crystal's primitive one, and each wave holds several of the crystal's own. So Γ, the zone's boundary and a wave that doubles the cell are here the larger cell's, and no frequency counts as the crystal's value at one of those.", "The remaining notes are on the crystal's structure and ground state.", "r²SCAN can choose the wrong magnetic order, or give one to a crystal that really has none."], "caution": "Some of these results are doubtful; see the notes after them.", "structure": {"cell": {"a": 7.42, "c": 7.068}, "sites": [["Ba", "3a", 0, 0, 0], ["Zn", "3b", 0, 0, 0.5], ["F", "18h", 0.1158, 0.8842, 0.661]], "relaxed_in": "r²SCAN", "starting_structure": "a calculated one from the Alexandria database"}, "values": {"conductivity_W_per_m_K": null}, "ground_state": {"method": "r²SCAN", "program": "our DFT code", "energy_above_hull_meV_per_atom": 75, "magnetic_order": "antiferromagnetic"}, "notes_on_the_results": {"notes": ["No conductivity was calculated, since the Boltzmann equation needs every phonon to be real.", "There are imaginary modes at 1 of the 4 wavevectors that were calculated. The lowest calculated mode is 45i cm⁻¹ at Γ. It has 100% of its kinetic energy on F, and moves the atoms mostly perpendicular to c. F moves furthest. So the crystal would distort at 0 K, unless zero-point motion prevents it. Heat can make such a structure stable, which harmonic phonons can't show.", "The remaining notes are on the crystal's structure and ground state.", "In r²SCAN, a gap as narrow as this crystal's is often half the real one, or less."]}, "run_times": {"this_property": ["Our DFT code, r²SCAN single point, 51 runs (spin-polarised): from 37 s (32 atoms, 200 k-points) to 5.0 min (64 atoms, 100 k-points) on 16 vCPUs, summing to 2.3 h.", "Our DFT code, PBEsol single point (32 atoms, 25 k-points, spin-polarised): 34 s on 4 vCPUs (Intel Xeon).", "Our DFT code, PBEsol single point (32 atoms, 245 k-points, spin-polarised): 31 s on 16 vCPUs (Intel Xeon).", "Our DFT code, PBEsol relaxation (32 atoms, 108 k-points, spin-polarised, 6 steps): 22 s on 16 vCPUs (Intel Xeon).", "Our DFT code, PBEsol single point with band energies (32 atoms, 245 k-points, bands at 90 k-points, spin-polarised): 81 s on 16 vCPUs (Intel Xeon).", "phonopy, phonon spectrum and thermal properties from given force constants (16 atoms): 2 s on 4 vCPUs (Intel Xeon).", "phonopy, phonon density of states from given force constants (16 atoms): 2 s on 4 vCPUs (Intel Xeon).", "Together these used 37 vCPU-hours."]}}